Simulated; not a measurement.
{"formula": "LaPt2", "space_group": "Fd-3m", "property": "the formation energy and the cohesive energy", "method": {"name": "the RPA on formation and cohesion, starting from the crystal as relaxed in r²SCAN", "program": "VASP 6.6.1", "as_run": ["VASP calculated the energy by the RPA, with exact exchange, on r²SCAN's orbitals, for the structure that r²SCAN relaxed, and moved no atom."], "by_quantity": ["formation energy: RPA"], "in_general": "Exact exchange plus correlation in the random-phase approximation (RPA), on r²SCAN's orbitals, for the relaxed crystal, its elements and most free atoms, without vibrations. It takes metals and magnets. In our tests it missed 41 measured formation enthalpies by 0.05 eV per atom on average, and r²SCAN by 0.07. Twelve light insulators' cohesive energies were 0.1 to 0.4 eV per atom below the measurements in Goldzak et al. (2022). VASP gives the exchange and correlation energies. In a second check, our DFT code repeats them for the crystal and most elements, but no free atom. Our own scripts combine and extrapolate runs with several cutoffs, k-meshes, boxes and frozen cores.", "caveats": ["The error is judged from the changes with the k-mesh and from tests against a second program. It leaves out the RPA's own error.", "The RPA's orbitals, r²SCAN's and not PBEsol's, were chosen here partly because they matched measured energies and volumes slightly better, in tests that may have included this crystal."]}, "notes": ["VASP calculated the energy by the RPA, with exact exchange, on r²SCAN's orbitals, for the structure that r²SCAN relaxed, and moved no atom.", "The error is judged from the changes with the k-mesh and from tests against a second program. It leaves out the RPA's own error. Between two forms of one formula the elements cancel, which usually leaves an error of 0.01 to 0.025 eV per atom. The calculations went as far as 64 k-points for LaPt₂, with reduced cutoffs on the finest mesh."], "values": {"formation_energy_by_the_RPA_in_eV_per_atom": -1.06, "cohesive_energy_by_the_RPA_in_eV_per_atom": null}, "structure": {"origin_choice": 2, "cell": {"a": 7.823}, "sites": [["La", "8a", 0.125, 0.125, 0.125], ["Pt", "16d", 0.5, 0.5, 0.5]], "relaxed_in": "r²SCAN", "starting_structure": "a measured one from the Crystallography Open Database"}, "notes_on_the_results": {"notes": ["Formation energy by the RPA: −1.06 ± 0.04 eV per atom, from double hcp La (space group P6_3/mmc) and fcc Pt (space group Fm-3m), whose energies were found beforehand. Solid La and Pt are as r²SCAN+rVV10 relaxed them.", "r²SCAN itself gives a formation energy of −1.157 eV per atom.", "There is no cohesive energy by the RPA, since this set-up has no energy for a free atom of La. r²SCAN itself gives a cohesive energy of 6.25 eV per atom."], "on_the_method": {"uncertainty_of_the_calculation": {"formation energy": "0.04 eV per atom"}}}, "run_times": {"this_calculation": ["Choice of k-meshes: 1 s on 4 vCPUs (AMD EPYC).", "VASP, r²SCAN ground state (6 atoms, 12×12×12 k-mesh): 2.7 min on 16 vCPUs (Intel Xeon).", "VASP, RPA@r²SCAN total energy with its ground state (6 atoms, 3×3×3 k-mesh, 400 eV cutoff, all bands, 267 eV response cutoff): 35 min on 32 vCPUs (AMD EPYC).", "VASP, RPA@r²SCAN total energy at reduced cutoffs with its ground state, 2 runs (6 atoms, 320 eV cutoff, bands to 190 eV, 129 eV response cutoff): 4.7 min (3×3×3 k-mesh) and 9.5 min (32 k-points) on 16 vCPUs (AMD EPYC).", "VASP, RPA@r²SCAN total energy at reduced cutoffs with its ground state (6 atoms, 4×4×4 k-mesh, 320 eV cutoff, bands to 190 eV, 129 eV response cutoff): 9.9 min on 32 vCPUs (AMD EPYC).", "Together these used 29 vCPU-hours."]}}